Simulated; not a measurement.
{"formula": "Hg2SnSe4", "space_group": "I-4", "property": "surface energy and band edges", "of": {"face": "(1 1 0)", "terminations": ["half a plane of Se, with Hg at 0.08 Å beneath it as cut", "half a plane of Se, with Se at 1.70 Å and HgSn at 1.98 Å beneath it as cut"]}, "method": {"name": "r²SCAN+rVV10 on a slab, with HSE06 for the band edges that are marked so", "program": "dft", "known_error": "In our tests on ten faces, ionisation energies were on average 0.4 eV off in HSE06 and 0.8 in r²SCAN, and up to 1.1 and 1.7 too low (MgO), and seven faces' affinities 0.3 and 0.4 eV off on average, and up to 0.9 and 1.2; the surface energy is untested."}, "notes": ["The band edges are the crystal's own, and leave out the face's states in the gap, which either side may hold.", "The cut leaves half of one plane on each side, and a face that ends in a whole plane can have very different values.", "The cut breaks 6.3 Hg–Se (2.68 Å) and 1.0 Sn–Se (2.55 Å) bonds per nm², for the two new faces together.", "The slab's two sides differ, so its energy and stress are their means, and any pair of numbers is in the order of the terminations.", "The slab is bare and stoichiometric. A learned potential (PET-OMat) chose its cut and starting positions, from which r²SCAN+rVV10 relaxed it, with its middle held. A reconstruction may have been missed.", "The remaining notes are on the crystal's structure and ground state.", "Without spin–orbit coupling, a narrow gap in r²SCAN+rVV10 of a compound of Sb, Te, Hg or Tl can be too wide as well as too narrow.", "With spin–orbit coupling a gap in r²SCAN+rVV10 is usually too narrow, so it needn't be nearer the real one than the gap without."], "caution": "Some of these results are doubtful; see the notes after them.", "values": {"mean_surface_energy_J_per_m2": 0.46, "ionisation_energy_eV": [5.72, 6.07], "electron_affinity_eV": [5.16, 5.51], "ionisation_energy_hse06_eV": [5.97, 6.33], "electron_affinity_hse06_eV": [4.96, 5.32], "filled_surface_states_above_valence_top_eV": 0.22, "mean_tensile_surface_stress_averaged_over_directions_N_per_m": 0.2, "outer_atoms_move_out_from_slab_middle_A": [{"Se": 0.36}, {"Se": -0.15}]}, "structure": {"cell": {"a": 5.821, "c": 11.62}, "sites": [["Hg", "2a", 0, 0, 0], ["Hg", "2c", 0, 0.5, 0.25], ["Sn", "2b", 0, 0, 0.5], ["Se", "8g", 0.2069, 0.2734, 0.637]], "relaxed_in": "r²SCAN+rVV10", "starting_structure": "a measured one from the Crystallography Open Database", "slab": {"atoms": 84, "thickness_A": 24.7, "surface_cell": {"a": 7.12, "b": 13.65, "gamma": 100.1}}}, "ground_state": {"method": "r²SCAN+rVV10", "program": "dft", "energy_above_hull_meV_per_atom": 12, "magnetic_order": "none"}, "notes_on_the_results": {"notes": ["Relaxing forms new Se–Se bonds of 2.41 Å.", "It moves Hg atoms by up to 2.0 Å, so the values are of a face that has rearranged, and may no longer end as it was cut.", "The values leave out spin–orbit coupling, which takes the crystal's gap from 0.56 to 0.45 eV, and can move both band edges.", "Another cut of this face, which the learned potential puts about as low or lower, wasn't calculated to the end or failed a check."]}, "run_times": {"this_property": ["The learned potential PET-OMat, first guess at the structure, which DFT may not use (7 atoms): 11 s on 4 vCPUs (AMD EPYC).", "The learned potential PET-OMat, screening and relaxations of candidate slabs, 5 runs (at most 128 atoms): from 60 s (1 face) to 8.6 min (14 faces) on 16 vCPUs (AMD EPYC), summing to 15 min.", "r²SCAN+rVV10 single point, 32 runs: from 21 s (14 atoms, 90 k-points) to 6.3 min (84 atoms, 32 k-points, cell with vacuum) on 16 vCPUs (AMD EPYC), summing to 64 min.", "r²SCAN+rVV10 single point, 3 runs (7 atoms): from 22 s (165 k-points) to 33 s (176 k-points) on 4 vCPUs (AMD EPYC), summing to 82 s.", "r²SCAN+rVV10 relaxation in a fixed cell, 5 runs (8 k-points, cell with vacuum): from 73 s (42 atoms, 6 steps) to 6.0 min (56 atoms, 15 steps) on 16 vCPUs (AMD EPYC), summing to 18 min.", "r²SCAN+rVV10 single point with band energies, 2 runs (cell with vacuum): 3.2 min (56 atoms, 15 k-points, bands at 22 k-points) and 6.1 min (84 atoms, 12 k-points, bands at 17 k-points) on 16 vCPUs (AMD EPYC).", "r²SCAN+rVV10 single point with band energies, 2 runs (7 atoms, bands at 1 k-point): 10 s (75 k-points) and 11 s (5×5×5 k-mesh) on 4 vCPUs (AMD EPYC).", "HSE06 single point with band energies (7 atoms, 75 k-points, bands at 2 k-points): 21 s on 16 vCPUs (AMD EPYC).", "HSE06 single point, 2 runs (6 k-points, cell with vacuum): 4.3 min (42 atoms) and 12 min (56 atoms) on 16 vCPUs (AMD EPYC).", "Together these used 33 vCPU-hours.", "These runs were for 9 cuts of its faces together."]}}